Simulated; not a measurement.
{"formula": "Yb2Zn17", "space_group": "R-3m", "property": "orbital make-up of the electronic states", "method": {"name": "r²SCAN, with Löwdin's projections of the states", "program": "our DFT code", "known_error": "In our tests on 61 crystals, our DFT code and VASP agreed within 0.05 eV on a centre and 1 point on a share nine times in ten, but another choice of orbitals often changes a share by 10 to 60% of itself, and typically moves a centre by 0.1 eV, or by 0.3 for an early metal's d and 0.7 for a metal's p."}, "notes": ["Our DFT code projects the states on free atoms' orbitals, made orthogonal by Löwdin's method, and our own script averages over energy, so counts and shares are approximate.", "A shell's centre is the mean energy of the middle 80% of its filled states, over all its element's atoms, and its marks are the means around their 10% and 90% points. Its count includes its share of the bonds, so a formally empty shell has one too.", "In our tests against measurement (in arXiv:1505.05245 and arXiv:2007.11150), r²SCAN put the d states of Zn and Cd 1.6 to 3.2 eV too high.", "Energies are from the Fermi level, and states are counted down to −12 eV, or −17 for Yb 5d and Zn 3d. A shell may have gaps between its marks, so its centre is a mean and needn't be a level. Weight in a distant band can pull a mark far out, and the centre too.", "Densities of states are of both spins, and are converged to about 5%, except beside narrow peaks and in dips. Those at the Fermi level are averaged over about 0.1 eV, so beside a steep edge they take in its tail.", "The d shell of Yb is wide enough to take in part of the neighbours' states, so its weight in the filled states and at the Fermi level can be too high.", "These states are calculated without spin–orbit coupling, which would split Yb 4f.", "The remaining notes are on the crystal's structure and ground state.", "r²SCAN binds trivalent Yb too weakly, by about 0.6 eV for each Yb atom beyond its usual error, and divalent YbCl₂ by 0.4, in our tests against measurement. It also puts Yb's filled 4f levels too high, which narrows the gap of a compound of divalent Yb or closes it."], "caution": "Some of these results are doubtful; see the notes after them.", "structure": {"cell": {"a": 8.869, "c": 12.977}, "sites": [["Yb", "6c", 0, 0, 0.3368], ["Zn", "6c", 0, 0, 0.1001], ["Zn", "9d", 0.5, 0, 0.5], ["Zn", "18f", 0.2975, 0, 0], ["Zn", "18h", 0.1626, 0.8374, 0.4862]], "relaxed_in": "r²SCAN", "starting_structure": "a measured one from the Crystallography Open Database"}, "values": {"filled_shells": {"Yb 5d": {"electrons_per_atom": 3.2, "centre_eV": -2.9, "lower_mark_eV": -8.1, "upper_mark_eV": -0.4}, "Yb 4f": {"electrons_per_atom": 13.7, "centre_eV": -0.31, "lower_mark_eV": -0.4, "upper_mark_eV": -0.2}, "Zn 3d": {"electrons_per_atom": 10.0, "centre_eV": -7.74, "lower_mark_eV": -8.5, "upper_mark_eV": -7.2}}, "states_at_the_fermi_level_per_eV_per_atom": 0.45, "mean_states_per_eV_per_atom_in_ranges_from_the_fermi_level": {"−1.5 to 0 eV": 1.27, "−0.3 to 0 eV": 2.46, "0 to 0.3 eV": 0.3, "0 to 1.5 eV": 0.21}, "shares_at_the_fermi_level_percent": {"Yb 4f": 35, "Yb 5d": 19, "Zn 3d": 1, "the rest": 44}, "states_at_the_fermi_level_per_eV_per_atom_of_its_element": {"Yb 5d": 0.83, "Yb 4f": 1.53, "Zn 3d": 0.007}}, "ground_state": {"method": "r²SCAN", "program": "our DFT code", "energy_above_hull_meV_per_atom": 0, "magnetic_order": "none"}, "notes_on_the_results": {"notes": ["Within 1.5 eV of the Fermi level the density of states, per eV and atom and averaged over about 0.1 eV, is highest (6.56) at −0.30 eV. It stays above half of that from −0.42 to −0.23 eV. Within 1.5 eV of the Fermi level it is lowest (0.15) at +1.05 eV.", "The rest of the states lies in shells that aren't named, such as most elements' outer s, or in no orbital, as between the atoms. At the Fermi level it is so large that the named shells are a poor description. Most metals' empty p shells aren't projected on, so their neighbours' counts and shares take in part of that weight.", "The remaining notes are on the crystal's structure and ground state.", "Its volume ends 5% smaller than in the measured structure from which it began, which is beyond the usual error.", "Spin–orbit coupling takes the ground state's density of states at the Fermi level from 0.45 to 0.63 per eV per atom. So large a change may come from a sharp peak, and is then unreliable."]}, "run_times": {"this_property": ["Our DFT code, r²SCAN single point with density of states (19 atoms, 6×6×6 k-mesh, 10×10×10 k-mesh for the density of states): 55 s on 16 vCPUs (AMD EPYC)."]}}